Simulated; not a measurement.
{"formula": "Ti5In4Al", "space_group": "P4/mmm", "property": "plasma frequency and Fermi velocity", "method": {"name": "r²SCAN", "program": "The DFT code and BoltzTraP2 26.3.1", "known_error": "In our tests on 28 metals, its plasma frequencies missed the measured ones by 13% in the median and were mostly too high, most of all in the magnets Fe and FeSn, at 1.7 and 2.6 times the measured."}, "notes": ["BoltzTraP2 interpolated the bands from 4973 irreducible k-points. The sums over the Fermi surface are at 300 K, without spin–orbit coupling. The plasma frequency is Drude's, unscreened. All electrons are taken to have one mean free path λ, which isn't calculated. Correlations that make electrons heavier are left out.", "These are the figures of the magnetic order that is given, and can change much with that order.", "The remaining notes are on the crystal's structure and ground state.", "r²SCAN can give a metal moments that are too large, or that the real one lacks, and can choose the wrong order."], "caution": "The crystal's structure or ground state is in some doubt; see the notes after the results.", "values": {"plasma_frequency_eV": 2.84, "rms_fermi_velocity_1e5_m_per_s": 3.11, "resistivity_times_mean_free_path_1e-16_ohm_m2": 21.1, "lowest_plasma_frequency_eV": 1.6, "highest_plasma_frequency_eV": 3.28, "resistivity_times_mean_free_path_along_best_axis_1e-16_ohm_m2": 15.3, "resistivity_times_mean_free_path_along_worst_axis_1e-16_ohm_m2": 84.9}, "structure": {"cell": {"a": 2.943, "c": 21.397}, "sites": [["Ti", "1a", 0, 0, 0], ["Ti", "2g", 0, 0, 0.2051], ["Ti", "2g", 0, 0, 0.4116], ["In", "2h", 0.5, 0.5, 0.1024], ["In", "2h", 0.5, 0.5, 0.3081], ["Al", "1d", 0.5, 0.5, 0.5]], "relaxed_in": "r²SCAN", "starting_structure": "a calculated one from the Alexandria database"}, "ground_state": {"method": "r²SCAN", "program": "dft", "energy_above_hull_meV_per_atom": 5, "magnetic_order": "antiferromagnetic", "kind_of_order_is_decided_in_this_method": false}, "notes_on_the_results": {"notes": ["The plasma frequency is 3.28 eV in the ab plane and 1.60 along c, with a root mean square of 2.84. On their own k-mesh, these sums have 0.59 states per eV and atom at the Fermi level.", "The resistivity times λ is 15.3 × 10⁻¹⁶ Ω m² in the ab plane and 84.9 along c, with a harmonic mean of 21.1.", "The remaining notes are on the crystal's structure and ground state.", "The magnetic order is undecided, since the lowest states are too close to rank with confidence.", "In its magnetic order, a distortion strains the crystal by up to 0.5%, which is averaged out in the structure that is given."]}, "run_times": {"this_property": ["r²SCAN single point with band energies, 23 runs (20 atoms, 288 k-points, spin-polarised): from 60 s (bands at 49 k-points) to 4.0 min (bands at 552 k-points) on 16 vCPUs (AMD EPYC), summing to 65 min.", "BoltzTraP2, band interpolation and Boltzmann transport, 5 runs (20 atoms): from 6 s (24 bands, 49 irreducible k-points) to 31 s (26 bands, 1,892 irreducible k-points) on 4 vCPUs, summing to 58 s.", "BoltzTraP2, band interpolation and Boltzmann transport (20 atoms, 26 bands, 4,973 irreducible k-points): 93 s on 32 vCPUs (AMD EPYC).", "Together these used 18 vCPU-hours."]}}